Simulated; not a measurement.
{"formula": "Sr3Pd4Sn4", "space_group": "Immm", "property": "Mössbauer parameters", "of": {"nucleus": "119Sn"}, "method": {"name": "r²SCAN", "program": "dft", "known_error": "In our tests its isomer shifts missed 27 measured ones by 0.12 mm/s on average, and its splittings were typically a quarter off, and too large for tin(II)."}, "notes": ["The parameters are for atoms at rest. Velocities are for the γ ray of 23.87 keV. The splitting has the sign of eQVzz, for the excited level's tabulated quadrupole moment Q of −132 mb (Stone, IAEA, INDC(NDS)-0833, 2021). A site's number counts its element's sites in the structure's order.", "The isomer shift is against CaSnO₃ or SnO₂, from the density at the nucleus by a straight line that is fitted to the measured shifts of 27 sites. How well it ranks similar crystals hasn't been tested.", "Spin–orbit coupling is left out, which can move the gradients at and beside Sn. In our tests it moved some heavy elements' by next to nothing, and Bi's in Bi₂Se₃ by over half."], "structure": {"cell": {"a": 4.665, "b": 4.623, "c": 26.427}, "sites": [["Sr", "2a", 0, 0, 0], ["Sr", "4j", 0.5, 0, 0.351], ["Pd", "4i", 0, 0, 0.2486], ["Pd", "4j", 0.5, 0, 0.1012], ["Sn", "4i", 0, 0, 0.447], ["Sn", "4j", 0.5, 0, 0.2009]], "relaxed_in": "r²SCAN", "starting_structure": "a calculated one from the Open Quantum Materials Database"}, "values": {"sites": {"Sn1": {"isomer_shift_mm_per_s": 1.93, "quadrupole_splitting_mm_per_s": 0.56, "Vzz_1e21_V_per_m2": -6.68, "asymmetry": 0.21, "Vzz_axis": "along b"}, "Sn2": {"isomer_shift_mm_per_s": 1.82, "quadrupole_splitting_mm_per_s": -0.22, "Vzz_1e21_V_per_m2": 2.48, "asymmetry": 0.55, "Vzz_axis": "along b"}}, "mean_isomer_shift_mm_per_s": 1.87}, "ground_state": {"method": "r²SCAN", "program": "dft", "energy_above_hull_meV_per_atom": 27, "magnetic_order": "none"}, "notes_on_the_results": {"notes": ["At Sn1, a coarser mesh of k-points changes the quadrupole splitting by 0.07 mm/s.", "At Sn2, a coarser mesh of k-points changes the quadrupole splitting by 0.02 mm/s.", "By Löwdin's projections, Sn1's valence shell holds 1.34 s and 2.95 p electrons, of which the p orbital along the axis of Vzz holds 1.00 electrons, and the two across it 0.98 each on average; Sn2's valence shell holds 1.36 s and 2.84 p electrons, of which the p orbital along the axis of Vzz holds 0.93 electrons, and the two across it 0.95 each on average. These counts move charge from anions to cations, so they compare only between sites with like neighbours, and to about 0.03 electron. In our tests an imbalance of under 0.2 electron followed the gradient poorly. In a few test crystals an s electron was worth about +3.6 mm/s of shift, and a p electron −0.4."]}, "run_times": {"this_property": ["r²SCAN single point with electric field gradients (11 atoms, 675 k-points): 20 s on 16 vCPUs (AMD EPYC).", "r²SCAN single point with electric field gradients (11 atoms, 324 k-points): 43 s on 4 vCPUs (AMD EPYC).", "r²SCAN single point (11 atoms, 324 k-points): 61 s on 4 vCPUs (AMD EPYC).", "Together these used 12 vCPU-minutes."]}}